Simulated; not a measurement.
{"formula": "PdSbTe", "space_group": "P2_13", "property": "electron–phonon coupling and superconductivity", "method": {"name": "Harmonic phonons and their coupling to the electrons by linear response in r²SCAN, without spin–orbit coupling, and then the isotropic Eliashberg equations, with an assumed μ* of 0.13, the conventional value (arXiv:cond-mat/9604124), which we take at the phonons' root mean square energy", "program": "dft", "known_error": "In our tests on 39 superconductors it gave 0.3 to 5.5 times the measured transition temperature, and typically 1.3 times, on 20 its λ was typically 1.5 times the value inferred from experiment, and a few metals that hardly superconduct, or don't, got transitions of up to 12 K."}, "notes": ["The mesh of phonons stands for a supercell 11 Å wide. The electrons' smearing of 0.4 eV, with which the phonons were calculated, can hide a weak charge-density wave. For the sums over the Fermi surface, the phonons and their coupling were interpolated onto a much denser mesh.", "A transition temperature of zero means that none was found down to 0.1 K."], "caution": "Some of these results are doubtful; see the notes after them.", "structure": {"cell": {"a": 6.61}, "sites": [["Pd", "4a", 0.2453, 0.2453, 0.2453], ["Sb", "4a", 0.6239, 0.6239, 0.6239], ["Te", "4a", 0.8753, 0.8753, 0.8753]], "relaxed_in": "r²SCAN", "starting_structure": "a measured one from the Crystallography Open Database"}, "values": {"electron_phonon_coupling_lambda": 0.34, "lambda_by_the_element_that_moves": {"Pd": 0.1, "Sb": 0.11, "Te": 0.12}, "three_lowest_branches_share_of_lambda_percent": 15, "most_strongly_coupled_share_of_the_zone_that_gives_half_of_lambda_percent": 48, "superconducting_temperature_K": 0.0, "superconducting_temperature_at_other_mu_star_K": {"0.10": 0.15, "0.16": 0}, "superconducting_temperature_anisotropic_K": 0.0, "sommerfeld_coefficient_with_phonon_enhancement_mJ_per_K2_per_mol_of_formula_units": 4.0, "states_of_both_spins_at_fermi_level_per_eV_per_atom": 0.43, "plasma_energy_eV": 3.7, "root_mean_square_fermi_speed_1e6_m_per_s": 0.54, "coupling_weighted_logarithmic_mean_phonon_energy_meV": 12, "coupling_weighted_root_mean_square_phonon_energy_meV": 13, "lambda_times_mean_square_phonon_energy_meV2": 61, "phonon_energy_below_which_half_of_lambda_lies_meV": 11, "highest_phonon_energy_meV": 21}, "measured": ["Measured on PdSbTe (phase not stated): superconducting temperature 1.2 K.", "Measured on PdSbTe (cobaltite type): superconducting temperature 1.2 K (approximate)."], "ground_state": {"method": "r²SCAN", "program": "dft", "energy_above_hull_meV_per_atom": 0, "magnetic_order": "none"}, "notes_on_the_results": {"notes": ["With an eighth of the points on the mesh for the Fermi surface, λ comes out 2% lower. The full mesh's density of states is within 3% of the converged one. The phonons' own mesh wasn't refined. At q = (0.5, 0, 0) and q = (0.5, 0.5, 0.5) in the reciprocal axes of the cell that is given, where a distortion would double the primitive cell, the phonons are merely interpolated, so an instability there could be missed."]}, "run_times": {"this_property": ["r²SCAN single point, 2 runs (12 atoms): 9 s (32 k-points) and 27 s (432 k-points) on 4 vCPUs (AMD EPYC).", "r²SCAN relaxation (12 atoms, 128 k-points, 2 steps): 8 s on 16 vCPUs (AMD EPYC).", "r²SCAN DFPT electron–phonon coupling with its ground state, Boltzmann resistivity and Eliashberg equations (12 atoms, 108 k-points, 4-point q-mesh, 2,048-point fine k- and q-mesh): 21 min on 60 vCPUs (Intel Xeon).", "Together these used 21 vCPU-hours."]}}